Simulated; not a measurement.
{"formula": "Ba3LaBiS6", "space_group": "R-3c", "property": "large polarons", "method": {"name": "r²SCAN+rVV10, by Fröhlich's model and Feynman's solution of it, from the band masses, the Born charges and the vibrations at Γ, with the response to a field in r²SCAN", "program": "dft", "known_error": "In our tests on six simple semiconductors and halides, the electrons' coupling lay within 20% of the value that follows from measurements in five (listed by Devreese, arXiv:cond-mat/0004497) and was half of it in CuCl (whose measured phonon we took from memory), and holes, edges of d or f bands and compounds of Pb, Bi or Po weren't tested."}, "notes": ["Spin–orbit coupling is left out. Where an edge is made of the levels of Bi, other than s levels, it can change that carrier's mass severalfold, and the other values change with the mass.", "Masses are in electron masses, at the polar phonons' energy from each band edge, and α is the Fröhlich coupling. The model leaves out short-range forces, which can trap a carrier whatever its α.", "Here k is in the reciprocal vectors of the cell that is given.", "The remaining notes are on the crystal's structure and ground state.", "Without spin–orbit coupling, the gap in r²SCAN+rVV10 of a compound of Pb, Bi or Po can be far wider than the real one, as it is in PbTe and Bi₂Te₃.", "With spin–orbit coupling a gap in r²SCAN+rVV10 is usually too narrow, so it needn't be nearer the real one than the gap without."], "structure": {"cell": {"a": 12.252, "c": 14.537}, "sites": [["Ba", "18e", 0.3806, 0, 0.25], ["La", "6a", 0, 0, 0.25], ["Bi", "6b", 0, 0, 0], ["S", "36f", 0.0273, 0.1911, 0.3822]], "relaxed_in": "r²SCAN+rVV10", "starting_structure": "a guess, made by putting other elements into another crystal's structure, and relaxing or resizing it with learned potentials"}, "values": {"electron_frohlich_coupling": 2.64, "electron_polaron_binding_meV": 85, "electron_polaron_mass_m_e": 1.9, "hole_frohlich_coupling": null, "hole_polaron_binding_meV": null, "hole_polaron_mass_m_e": null, "mean_longitudinal_polar_phonon_meV": 31}, "ground_state": {"method": "r²SCAN+rVV10", "program": "dft", "energy_above_hull_meV_per_atom": 0, "magnetic_order": "none"}, "notes_on_the_results": {"notes": ["ε∞ is 5.90 and ε₀ is 19.4, and 1/ε∞ − 1/ε₀, as a mean over directions, is 0.117. The longitudinal polar modes that screen most lie between 21 and 36 meV.", "Electrons, at Γ: the conductivity mass is 1.1, and α uses ⟨√m⟩² = 1.1. Summed over the polar modes, α is 2.64, and with a mean phonon of 31 meV the length √(ħ/2mω) is 10.4 Å. The polaron is bound by 85.3 meV, and its mass is 1.9.", "Holes, at Γ: the conductivity mass is 0.88, and α uses ⟨√m⟩² = 0.90. Summed over the polar modes, α is 2.35, and with a mean phonon of 31 meV the length √(ħ/2mω) is 11.7 Å. The polaron is bound by 75.3 meV, and its mass is 1.4. None of these numbers for the holes counts as a value, since in r²SCAN+rVV10 another valley at a point near k = (0, 0, 1.24), or a flat stretch of the band, lies within 0.05 eV of their edge, and the model leaves that out."]}, "run_times": {"this_property": ["r²SCAN+rVV10 finite-difference Γ-point phonons with their ground state (22 atoms, 32 k-points): 1.8 min on 16 vCPUs (AMD EPYC).", "r²SCAN DFPT permittivity and Born charges with their ground state (22 atoms, 32 k-points, further k-points of its own for the field's response): 46 s on 16 vCPUs (AMD EPYC).", "r²SCAN+rVV10 single point with band energies, 2 runs (22 atoms, 3×3×3 k-mesh): 10 s (bands at 12 k-points) and 25 s (bands at 56 k-points) on 16 vCPUs (AMD EPYC).", "Together these used 51 vCPU-minutes."]}}